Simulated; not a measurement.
{"formula": "Mn5Si", "space_group": "P4/mmm", "property": "altermagnetism and spin splitting", "method": {"name": "r²SCAN", "program": "dft", "known_error": "Its classing of a given order agreed with a second analysis for all 137 antiferromagnets in our tests, so it is as sure as the calculated order and structure."}, "notes": ["These values belong to the calculated collinear order, which may well not be the real one, and another order would have others.", "The remaining notes are on the crystal's structure and ground state.", "r²SCAN can give a metal moments that are too large, or that the real one lacks, and can choose the wrong order.", "r²SCAN's large moments on Mn made several metals' volumes over 5% too large in our tests."], "caution": "The crystal's structure or ground state is in some doubt; see the notes after the results.", "structure": {"cell": {"a": 2.691, "c": 10.801}, "sites": [["Mn", "1a", 0, 0, 0], ["Mn", "2g", 0, 0, 0.3541], ["Mn", "2h", 0.5, 0.5, 0.1806], ["Si", "1d", 0.5, 0.5, 0.5]], "relaxed_in": "r²SCAN", "starting_structure": "a calculated one from the Alexandria database"}, "values": {"is_altermagnet": false, "largest_spin_moment_within_a_sphere_μB": 3.71}, "ground_state": {"method": "r²SCAN", "program": "dft", "energy_above_hull_meV_per_atom": 106, "magnetic_order": "antiferromagnetic", "kind_of_order_is_decided_in_this_method": false}, "notes_on_the_results": {"notes": ["In the calculated order, spins are opposed in all of the Mn2–Mn3 pairs at 2.67 Å and in none of the Mn1–Mn1 pairs at 2.69 Å. An element's sites are numbered as they come in the structure. The real crystal's pattern can be another.", "It isn't an altermagnet, since a translation takes one spin's atoms to the other's, which makes the two spins' bands the same at every k-point. None of the orders that were searched is one.", "The remaining notes are on the crystal's structure and ground state.", "Another structure of this formula, one from Alexandria in space group Amm2, lies 62 meV per atom below the crystal.", "The magnetic order is undecided, since the lowest states are too close to rank with confidence."]}}